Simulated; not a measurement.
{"formula": "HfSnS3", "space_group": "Pnma", "property": "point defect", "of": {"defect": "N on S's site", "site": ["S", "4c", 0.0142, 0.25, 0.8933]}, "method": {"name": "r²SCAN+rVV10 supercell at one k-point, searched from several starting structures in PBEsol, corrected for its size, and set against HSE06's band edges", "program": "VASP 6.6.1, with our DFT code for the band edges and the permittivity, and pydefect 0.10.1 for the correction", "known_error": "Twenty-four acceptors' levels were 0.26 eV from measured ones on average, and mostly too deep; formation energies were 0.5 eV off for Schottky and Frenkel pairs, nearly all in halides, and a like calculation of neutral oxygen vacancies was 0.8 eV off."}, "notes": ["Only the nearest neighbours are listed, so longer bonds may be left out.", "The remaining notes are on the crystal's structure and ground state.", "The gap in r²SCAN+rVV10 is typically 20 to 30% too narrow, by our tests."], "caution": "Some of these results are doubtful; see the notes after them.", "structure": {"cell": {"a": 9.232, "b": 3.694, "c": 13.888}, "sites": [["Hf", "4c", 0.1604, 0.25, 0.0498], ["Sn", "4c", 0.0439, 0.25, 0.6712], ["S", "4c", 0.0142, 0.25, 0.8933], ["S", "4c", 0.1723, 0.25, 0.4942], ["S", "4c", 0.2691, 0.25, 0.2158]], "relaxed_in": "r²SCAN+rVV10", "starting_structure": "a measured one from the Crystallography Open Database"}, "values": {"host_band_gap_eV": 1.67, "stable_charges": [0, -1], "transition_levels": [{"charges": "0/-1", "above_valence_band_eV": 0.02, "below_conduction_band_eV": 1.65, "kind": "shallow acceptor"}], "formation_energy_with_fermi_level_at_valence_band_top_eV": {"0": 1.53, "-1": 1.55}, "formation_energy_with_fermi_level_in_mid_gap_eV": 0.72, "growth_for_these_energies": {"favours_the_defect": "most", "chemical_potentials_from_elements_at_0_K_eV": {"N": -1.03, "S": -0.91}, "in_equilibrium_with": ["N₂ gas at 1000 K and 1 bar", "solid SnS from the Materials Project", "solid Hf₂N₂S (structure by analogy)"]}}, "ground_state": {"method": "r²SCAN+rVV10", "program": "our DFT code", "energy_above_hull_meV_per_atom": 0, "magnetic_order": "none"}, "notes_on_the_results": {"notes": ["Charges from +1 to −1 were calculated, in a supercell of 60 atoms whose images lie 9.9 Å apart. There, at one mean-value k-point, away from Γ, VASP relaxed twelve defect structures with PBEsol, and then, with r²SCAN+rVV10, the best at each charge that the defect held. A relaxation stops, often at its first step in the second functional, once it is predicted to gain under 4 meV more in the first or 8 meV in the second, and that gain is counted. One that runs out of steps may have up to 50 meV left. The size correction (after Kumagai and Oba) uses a static permittivity of 15 to 28 by axis. Of three sites it is on the one that is lowest at a charge of −1, by 0.61 and 0.96 eV in PBEsol. Its other charges were started only there, and on another site its levels may differ.", "Aligned by the mean electrostatic potential, HSE06's valence-band top lies 0.20 eV below r²SCAN+rVV10's, and its conduction-band bottom 0.21 eV above r²SCAN+rVV10's, whose gap is 1.26 eV with the supercell's settings. These values leave out spin–orbit coupling, which hardly changes the ground state's gap. Unless it is said below, a deep level stays put while those edges move, so its depth changes by that edge's shift.", "The level (0/−1) is shallow: no deeper state of its hole was found by a search that began in PBEsol, and a hydrogen-like model with a calculated band mass of 0.63 free-electron masses binds it by roughly 0.021 eV.", "At a charge of −1, it has 3 Hf at 2.05 Å, where S had 3 Hf at 2.57 Å and 1 Sn at 3.10 Å (of which 1 Sn is now 3.89 Å away), and lies 0.6 Å off the site.", "With the Fermi level at the valence-band top, the formation energy is 2.65 eV at a charge of +1. By these runs that charge is never stable, and in a larger cell the defect may not keep it.", "N₂ is taken as no richer than at 1000 K and 1 bar, and all else is at 0 K. With the Fermi level less than 0.12 eV below the conduction-band bottom its energy is below zero, so it would form until it had pushed the Fermi level back."]}, "run_times": {"this_property": ["Our DFT code, r²SCAN single point, 2 runs (20 atoms): 7 s (20 k-points) and 30 s (84 k-points) on 4 vCPUs (AMD EPYC).", "Our DFT code, r²SCAN single point with band energies, 2 runs (20 atoms, 20 k-points): 11 s (bands at 20 k-points) and 14 s (bands at 92 k-points) on 16 vCPUs (AMD EPYC).", "Our DFT code, HSE06 single point with band energies (20 atoms, 32 k-points, bands at 4 k-points): 3.8 min on 32 vCPUs (AMD EPYC).", "Our DFT code, r²SCAN single point with band energies (20 atoms, 48 k-points, bands at 4 k-points): 32 s on 4 vCPUs (AMD EPYC).", "Our DFT code, r²SCAN DFPT Γ-point phonons, permittivity and Born charges with their ground state (20 atoms, 60 k-points, further k-points of its own for the field's response): 3.5 min on 16 vCPUs (AMD EPYC).", "pydefect, finite-size charge corrections, 12 runs: 2 to 3 s each on 4 vCPUs (Intel Xeon), summing to 26 s.", "Its runs, timed or not, include those on the perfect crystal, and any on an element, but not those behind its hull of competing phases."]}}